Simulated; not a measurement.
{"formula": "TaNbMo2B4", "space_group": "Amm2", "property": "plasma frequency and Fermi velocity", "method": {"name": "r²SCAN", "program": "The DFT code and BoltzTraP2 26.3.1", "known_error": "In our tests on 28 metals, its plasma frequencies missed the measured ones by 13% in the median and were mostly too high, most of all in the magnets Fe and FeSn, at 1.7 and 2.6 times the measured."}, "notes": ["BoltzTraP2 interpolated the bands from 2618 irreducible k-points. The sums over the Fermi surface are at 300 K, without spin–orbit coupling. The plasma frequency is Drude's, unscreened. All electrons are taken to have one mean free path λ, which isn't calculated. Correlations that make electrons heavier are left out."], "values": {"plasma_frequency_eV": 5.86, "rms_fermi_velocity_1e5_m_per_s": 6.06, "resistivity_times_mean_free_path_1e-16_ohm_m2": 9.51, "lowest_plasma_frequency_eV": 5.18, "highest_plasma_frequency_eV": 6.21, "resistivity_times_mean_free_path_along_best_axis_1e-16_ohm_m2": 8.26, "resistivity_times_mean_free_path_along_worst_axis_1e-16_ohm_m2": 12.0}, "structure": {"cell": {"a": 6.237, "b": 3.226, "c": 8.579}, "sites": [["Ta", "2a", 0, 0, 0], ["Nb", "2b", 0.5, 0, 0], ["Mo", "4c", 0.2497, 0, 0.2905], ["B", "2a", 0, 0, 0.7068], ["B", "2b", 0.5, 0, 0.7059], ["B", "4c", 0.2492, 0, 0.5883]], "relaxed_in": "r²SCAN", "starting_structure": "a calculated one, made by putting other elements into a structure from the Materials Project or the Crystallography Open Database and relaxing it with the learned potential PET-OMat"}, "ground_state": {"method": "r²SCAN", "program": "dft", "energy_above_hull_meV_per_atom": 0, "magnetic_order": "none"}, "notes_on_the_results": {"notes": ["The plasma frequency is 6.21 eV along a, 6.13 along c and 5.18 along b, with a root mean square of 5.86. On their own k-mesh, these sums have 0.39 states per eV and atom at the Fermi level.", "The resistivity times λ is 8.26 × 10⁻¹⁶ Ω m² along a, 9.00 along c and 12.0 along b, with a harmonic mean of 9.51."]}, "run_times": {"this_property": ["r²SCAN single point with band energies (8 atoms, 540 k-points, bands at 168 k-points): 16 s on 4 vCPUs (AMD EPYC).", "r²SCAN single point with band energies, 7 runs (8 atoms, 540 k-points): from 9 s (bands at 320 k-points) to 17 s (bands at 1,309 k-points) on 16 vCPUs (AMD EPYC), summing to 86 s.", "BoltzTraP2, band interpolation and Boltzmann transport, 4 runs (8 atoms, 7 bands): from 11 s (168 irreducible k-points) to 54 s (2,618 irreducible k-points) on 4 vCPUs (AMD EPYC), summing to 95 s.", "Together these used 30 vCPU-minutes."]}}